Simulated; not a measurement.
{"formula": "Ba2CaMg", "space_group": "P4/mmm", "property": "electric field gradients and quadrupole couplings", "method": {"name": "r²SCAN", "program": "dft", "known_error": "In our tests on 74 crystals, 83 quadrupole couplings of various elements lay typically 10% from the measured ones, and within 25% four times in five, though small ones can be far off."}, "notes": ["The gradients are for atoms at rest. Vzz is the tensor's principal value of largest size. A coupling is the size of eQVzz/h, for the isotope's tabulated quadrupole moment Q (Stone, IAEA, INDC(NDS)-0833, 2021)."], "caution": "Some of these results are doubtful; see the notes after them.", "structure": {"cell": {"a": 4.399, "c": 9.991}, "sites": [["Ba", "2g", 0, 0, 0.2897], ["Ca", "1c", 0.5, 0.5, 0], ["Mg", "1d", 0.5, 0.5, 0.5]], "relaxed_in": "r²SCAN", "starting_structure": "a calculated one from the Alexandria database"}, "values": {"sites": {"Ba": {"Vzz_1e21_V_per_m2": -0.27, "asymmetry": 0.0, "isotope": "137Ba", "quadrupole_coupling_size_MHz": 1.52, "highest_NQR_line_MHz": 0.758}, "Ca": {"Vzz_1e21_V_per_m2": 0.38, "asymmetry": 0.0, "isotope": "43Ca", "quadrupole_coupling_size_MHz": 0.373, "highest_NQR_line_MHz": 0.08}, "Mg": {"Vzz_1e21_V_per_m2": 0.13, "asymmetry": 0.0, "Vzz_axis": "along c", "isotope": "25Mg", "quadrupole_coupling_size_MHz": 0.616, "highest_NQR_line_MHz": 0.185}}}, "ground_state": {"method": "r²SCAN", "program": "dft", "energy_above_hull_meV_per_atom": 36, "magnetic_order": "none"}, "notes_on_the_results": {"notes": ["At Ba and Ca, a coarser mesh of k-points may change the gradient by up to a quarter, or by 0.04 × 10²¹ V/m² where it is small."]}, "run_times": {"this_property": ["r²SCAN single point with electric field gradients (4 atoms, 5,184 k-points): 12 s on 16 vCPUs (AMD EPYC).", "r²SCAN single point with electric field gradients (4 atoms, 2,028 k-points): 19 s on 4 vCPUs (AMD EPYC).", "Together these used 4.5 vCPU-minutes."]}}